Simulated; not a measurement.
{"formula": "Ba5PBr5", "space_group": "C2/m", "property": "relaxed structure and formation energy", "method": {"name": "r²SCAN+rVV10", "program": "dft"}, "notes": ["A learned potential took the relaxation's first steps, and DFT finished it. No distortion of lower symmetry was looked for, except any that an order of spins or orbitals brings, so the crystal may be unstable against one.", "The hull is built from a list of measured and predicted phases of these elements, in the same method. Most of those were relaxed by a learned potential and then loosely by DFT, which in a few left the potential's cell as it was.", "The states at the Fermi level are averaged over about 0.1 eV.", "A label such as Ba1 counts that element's sites, in the structure's order.", "The formation energy is relative to bcc Ba, black P (measured enthalpies usually start from red P or else from white P, which lies higher) and solid Br₂.", "Our list of phases has no other structure of this formula, so none was compared."], "values": {"formation_energy_eV_per_atom": -2.02, "energy_above_hull_meV_per_atom": 56, "cohesive_energy_eV_per_atom": 4.03, "band_gap_eV": 0.0, "states_at_fermi_level_per_eV_per_atom": 0.41, "unenhanced_sommerfeld_coefficient_mJ_per_K2_per_mol_of_atoms": 0.98, "density_g_per_cm3": 4.46, "volume_Å3_per_atom": 37.85, "magnetic_order": "none", "dimensions_of_bonding": 3, "is_polar": false, "nearest_neighbours_Å": {"Ba–P": 3.09, "Ba–Br": 3.24}, "neighbours": {"Ba1": "2 P at 3.26 Å and 4 Br (2 at 3.30 and 2 at 3.32 Å) [BaP₂Br₄ octahedron]", "Ba2 and Ba3": "1 P at 3.09 to 3.11 Å and 5 Br at 3.24 to 3.43 Å [BaPBr₅ octahedron, angles 85 to 94°]", "P": "6 Ba (2 at 3.09, 2 at 3.11 and 2 at 3.26 Å)", "Br1": "4 Ba (2 at 3.24 and 2 at 3.28 Å)", "Br2": "5 Ba (3 at 3.27, 1 at 3.30 and 1 at 3.34 Å)", "Br3": "5 Ba at 3.27 to 3.43 Å"}, "lowest_mixture_of_other_formulas": [{"formula": "Ba3PBr2", "space_group": "Fddd", "share_of_atoms": 0.545, "formation_energy_eV_per_atom": -1.889, "structure_is_from": "Alexandria"}, {"formula": "BaBr2", "space_group": "Pnma", "share_of_atoms": 0.409, "formation_energy_eV_per_atom": -2.556, "structure_is_from": "the Materials Project"}, {"formula": "Ba", "share_of_atoms": 0.045}], "energy_above_that_mixture_meV_per_atom": 56}, "structure": {"cell": {"a": 14.553, "b": 6.52, "c": 9.266, "beta": 108.7}, "sites": [["Ba", "2a", 0, 0, 0], ["Ba", "4i", 0.3407, 0, 0.1571], ["Ba", "4i", 0.3437, 0, 0.6824], ["P", "2b", 0, 0.5, 0], ["Br", "2d", 0, 0.5, 0.5], ["Br", "4i", 0.1634, 0, 0.8215], ["Br", "4i", 0.1696, 0, 0.34]], "relaxed_in": "r²SCAN+rVV10", "before_relaxation": {"source": "a calculated one from the Alexandria database", "space_group": "C2/m", "cell": {"a": 14.889, "b": 6.62, "c": 9.42, "beta": 108.64}, "sites": [["Ba", "2a", 0, 0, 0], ["Ba", "4i", 0.3441, 0, 0.1567], ["Ba", "4i", 0.3452, 0, 0.6866], ["P", "2b", 0, 0.5, 0], ["Br", "2d", 0, 0.5, 0.5], ["Br", "4i", 0.1668, 0, 0.8288], ["Br", "4i", 0.1734, 0, 0.3372]]}}, "notes_on_the_results": {"notes": ["Through its 2 P and 4 Br, Ba1 shares edges with 10 Ba, and corners with 6 Ba (Ba–P/Br–Ba 174 to 180°). Through its 1 P and 5 Br, Ba2 shares edges with 10 Ba, and corners with 4 Ba (Ba–P/Br–Ba 172 to 180°). Through its 1 P and 5 Br, Ba3 shares edges with 9 Ba, and corners with 6 Ba (Ba–P/Br–Ba 172 to 180°).", "No lower state came from starting with parallel or opposed spins."], "on_the_method": {"known_error": "On compounds with a large volume per atom in our tests, it missed measured formation enthalpies by 0.06 eV per atom and volumes by 1.7% on average. Its competing phases and elements may have used any of our builds. Put on one zero, their energies agreed within 0.13 meV per atom in nine of ten, but about one magnetic run in fifty ended in another state."}}, "run_times": {"relaxation_and_ground_state": ["The learned potential PET-MAD, first guess at the structure, which DFT may not use (11 atoms): 7 s on 4 vCPUs (AMD EPYC).", "r²SCAN+rVV10 single point, 3 runs (11 atoms): from 12 s (50 k-points, light settings) to 27 s (30 k-points, spin-polarised) on 4 vCPUs (Intel Xeon), summing to 52 s.", "r²SCAN+rVV10 single point, 7 runs (spin-polarised, light settings): from 8 s (11 atoms, 50 k-points) to 21 s (22 atoms, 32 k-points) on 16 vCPUs (Intel Xeon), summing to 91 s.", "r²SCAN+rVV10 relaxation, 2 runs (11 atoms): 21 s (108 k-points, 6 steps) and 31 s (240 k-points, 4 steps) on 16 vCPUs (Intel Xeon).", "r²SCAN+rVV10 single point with band energies (11 atoms, 120 k-points, bands at 154 k-points): 47 s on 16 vCPUs (Intel Xeon).", "Together these used 55 vCPU-minutes."]}}